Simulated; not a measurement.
{"formula": "InF3", "space_group": "Cmcm", "property": "spin–orbit splittings at the band edges", "method": {"name": "r²SCAN with spin–orbit coupling", "program": "dft", "known_error": "In our tests on 11 semiconductors with no atom heavier than tellurium, r²SCAN's split-off energies were typically 5% under the measured ones (in Carrier and Wei, arXiv:cond-mat/0403409), while its gaps are usually too narrow, and its spin splittings have had only one test against measurement (Sakano et al., arXiv:1205.3005)."}, "notes": ["The bands, and so the gap, were made self-consistent with spin–orbit coupling, with no atom moved.", "The crystal has an inversion, which with time reversal keeps every level twofold, so no band's spins are split.", "The remaining notes are on the crystal's structure and ground state.", "The gap of a halide in r²SCAN is typically 25 to 35% too narrow, by our tests."], "structure": {"cell": {"a": 7.946, "b": 13.572, "c": 7.974}, "sites": [["In", "4a", 0, 0, 0], ["In", "8d", 0.25, 0.25, 0], ["F", "4c", 0, 0.0436, 0.25], ["F", "8f", 0, 0.2808, 0.0536], ["F", "8g", 0.208, 0.7157, 0.25], ["F", "16h", 0.1831, 0.105, 0.5492]], "relaxed_in": "r²SCAN", "starting_structure": "a guess, made by putting other elements into another crystal's structure, and relaxing or resizing it with learned potentials"}, "values": {"r²SCAN_gap_without_the_coupling_eV": 5.24, "r²SCAN_gap_with_the_coupling_eV": 5.23, "valence_top_at": "Γ", "conduction_bottom_at": "Γ", "valence_spin_splitting_meV": 0, "valence_spin_splitting_coefficient_α_eV_Å": 0, "conduction_spin_splitting_meV": 0, "conduction_spin_splitting_coefficient_α_eV_Å": 0}, "measured": ["Measured on InF3 (R-3c): band gap 8.2 eV."], "ground_state": {"method": "r²SCAN", "program": "dft", "energy_above_hull_meV_per_atom": 12, "magnetic_order": "none"}, "notes_on_the_results": {"notes": ["Without the coupling, neither edge is a threefold level that lies clear of the other bands, so no split-off energy is given.", "The remaining notes are on the crystal's structure and ground state.", "The crystal lies 12 meV per atom above another structure of this formula, a measured one (COD 1535574) in space group R-3c."]}, "run_times": {"this_property": ["r²SCAN+SOC single point with band energies (24 atoms, 3×3×3 k-mesh, with a search for the band edges over many further k-points): 27 s on 16 vCPUs (Intel Xeon)."]}}